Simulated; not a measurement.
{"formula": "Ag2TiV2Se6", "space_group": "C2/m", "property": "plasma frequency and Fermi velocity", "method": {"name": "r²SCAN", "program": "The DFT code and BoltzTraP2 26.3.1", "known_error": "In our tests on 28 metals, its plasma frequencies missed the measured ones by 13% in the median and were mostly too high, most of all in the magnets Fe and FeSn, at 1.7 and 2.6 times the measured."}, "notes": ["BoltzTraP2 interpolated the bands from 719 irreducible k-points. The sums over the Fermi surface are at 300 K, without spin–orbit coupling. The plasma frequency is Drude's, unscreened. All electrons are taken to have one mean free path λ, which isn't calculated. Correlations that make electrons heavier are left out.", "These are the figures of the magnetic order that is given, and can change much with that order.", "The remaining notes are on the crystal's structure and ground state.", "Without a U, r²SCAN can turn an insulating sulfide or selenide with moments into a metal, as r²SCAN did GaV₄S₈ in our tests, though most such metals had no gap in HSE06 either.", "r²SCAN can give a metal moments that are too large, or that the real one lacks, and can choose the wrong order."], "caution": "Some of these results are doubtful; see the notes after them.", "values": {"plasma_frequency_eV": 0.75, "rms_fermi_velocity_1e5_m_per_s": 1.64, "resistivity_times_mean_free_path_1e-16_ohm_m2": 158, "lowest_plasma_frequency_eV": 0.6, "highest_plasma_frequency_eV": 0.83, "resistivity_times_mean_free_path_along_best_axis_1e-16_ohm_m2": 118, "resistivity_times_mean_free_path_along_worst_axis_1e-16_ohm_m2": 243, "spin_polarisation_of_current_percent": 59}, "structure": {"cell": {"a": 6.318, "b": 10.93, "c": 6.697, "beta": 92.8}, "sites": [["Ag", "4g", 0, 0.3282, 0], ["Ti", "2c", 0, 0, 0.5], ["V", "4h", 0, 0.3497, 0.5], ["Se", "4i", 0.317, 0, 0.2665], ["Se", "8j", 0.1707, 0.1675, 0.7149]], "relaxed_in": "r²SCAN", "starting_structure": "a calculated one from the Alexandria database"}, "ground_state": {"method": "r²SCAN", "program": "dft", "energy_above_hull_meV_per_atom": 36, "magnetic_order": "ferromagnetic", "kind_of_order_is_decided_in_this_method": false}, "notes_on_the_results": {"notes": ["The plasma frequency is 0.83 eV along b, 0.79 at 19° from a and 0.60 at 19° from the normal to the ab plane, with a root mean square of 0.75.", "The resistivity times λ is 118 × 10⁻¹⁶ Ω m² along b, 156 at 14° from [10−1] and 243 at 11° from [101], with a harmonic mean of 158.", "The mean plasma frequency is 0.67 eV for the majority spin and 0.34 eV for the minority spin, which add in squares. In these sums the two spins have 0.16 and 0.01 states per eV and atom, with root-mean-square velocities of 1.49 and 3.75 × 10⁵ m/s. With one relaxation time, the current's spin polarisation is 59%, in favour of the majority spin.", "In this method it has few carriers, whose number rests on a slight overlap of the bands, so these figures are only rough.", "The remaining notes are on the crystal's structure and ground state.", "The magnetic order is undecided, since the lowest states are too close to rank with confidence."]}, "run_times": {"this_property": ["r²SCAN single point with band energies, 6 runs (11 atoms, 384 k-points, spin-polarised): from 35 s (bands at 255 k-points) to 82 s (bands at 360 k-points) on 16 vCPUs, summing to 5.6 min.", "BoltzTraP2, band interpolation and Boltzmann transport, 3 runs (11 atoms): from 4 s (8 bands, 107 irreducible k-points) to 7 s (9 bands, 719 irreducible k-points) on 4 vCPUs (AMD EPYC), summing to 15 s.", "Together these used 91 vCPU-minutes."]}}